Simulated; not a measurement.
{"formula": "PbC12N4H10Cl2", "space_group": "P-1", "property": "large polarons", "method": {"name": "r²SCAN+rVV10, by Fröhlich's model and Feynman's solution of it, from the band masses, the Born charges and the vibrations at Γ, with the response to a field in r²SCAN", "program": "dft", "known_error": "In our tests on six simple semiconductors and halides, the electrons' coupling lay within 20% of the value that follows from measurements in five (listed by Devreese, arXiv:cond-mat/0004497) and was half of it in CuCl (whose measured phonon we took from memory), and holes, edges of d or f bands and compounds of Pb, Bi or Po weren't tested."}, "notes": ["Spin–orbit coupling is left out. Where an edge is made of the levels of Pb, other than s levels, it can change that carrier's mass severalfold, and the other values change with the mass.", "Masses are in electron masses, at the polar phonons' energy from each band edge, and α is the Fröhlich coupling. The model leaves out short-range forces, which can trap a carrier whatever its α.", "Here k is in the reciprocal vectors of the cell that is given.", "The remaining notes are on the crystal's structure and ground state.", "Without spin–orbit coupling, the gap in r²SCAN+rVV10 of a halide of Tl or Pb is typically about 10% too narrow."], "caution": "Some of these results are doubtful; see the notes after them.", "values": {"electron_frohlich_coupling": 7.03, "electron_polaron_binding_meV": null, "electron_polaron_mass_m_e": null, "hole_frohlich_coupling": 6.68, "hole_polaron_binding_meV": null, "hole_polaron_mass_m_e": null, "mean_longitudinal_polar_phonon_meV": 18}, "structure": {"cell": {"a": 4.014, "b": 8.847, "c": 10.913, "alpha": 110.56, "beta": 94.69, "gamma": 90.06}, "sites": [["Pb", "1a", 0, 0, 0], ["C", "2i", 0.0352, 0.4098, 0.803], ["C", "2i", 0.0889, 0.3062, 0.8722], ["C", "2i", 0.1731, 0.6421, 0.3138], ["C", "2i", 0.243, 0.5303, 0.383], ["C", "2i", 0.2426, 0.8948, 0.2823], ["C", "2i", 0.312, 0.7992, 0.3574], ["N", "2i", 0.0476, 0.8429, 0.1688], ["N", "2i", 0.4836, 0.5612, 0.4743], ["H", "2i", 0.0927, 0.4183, 0.3524], ["H", "2i", 0.1519, 0.5298, 0.8387], ["H", "2i", 0.2478, 0.3424, 0.964], ["H", "2i", 0.3485, 0.0167, 0.3112], ["H", "2i", 0.475, 0.8431, 0.4476], ["Cl", "2i", 0.4677, 0.7859, 0.8453]], "relaxed_in": "r²SCAN+rVV10", "starting_structure": "a measured one from the Crystallography Open Database"}, "ground_state": {"method": "r²SCAN+rVV10", "program": "dft", "energy_above_hull_meV_per_atom": 258, "magnetic_order": "none"}, "notes_on_the_results": {"notes": ["ε∞ is 3.42 and ε₀ is 6.49, and 1/ε∞ − 1/ε₀, as a mean over directions, is 0.139. The longitudinal polar modes that screen most lie between 9 and 25 meV.", "Electrons, at the zone-boundary point k = (0, 0.5, −0.5): the conductivity mass is 2.0, and α uses ⟨√m⟩² = 2.7. Summed over the polar modes, α is 7.03, and with a mean phonon of 18 meV the length √(ħ/2mω) is 8.7 Å. The polaron is bound by 149 meV, and its mass is 130. With the band's anisotropy, the coupling is taken to add to the polaron's mass as α = 9.06 would in a round band. By direction and band, the masses run from about 0.91 to 18 or more, so one mass stands for them only roughly. The polaron's binding and mass count as no value, since so strongly coupled a carrier may well trap itself and hop, which a large polaron's model doesn't describe.", "Holes, at a point near k = (0.15, 0.27, −0.23): the conductivity mass is 2.7, and α uses ⟨√m⟩² = 2.9. Summed over the polar modes, α is 6.68, and with a mean phonon of 18 meV the length √(ħ/2mω) is 8.5 Å. The polaron is bound by 139 meV, and its mass is 49. The polaron's binding and mass count as no value, since so strongly coupled a carrier may well trap itself and hop, which a large polaron's model doesn't describe. Another valley at a point near k = (0.38, 0.27, 0.16), 0.11 eV further from the gap, is left out. At the zone-boundary point k = (0, 0.5, −0.5) the valence bands are within 0.03 eV of this edge, which a parabola with that conductivity mass wouldn't be, so the holes' values are rough.", "The lowest vibration at Γ, at 31 cm⁻¹, is too near zero to tell whether the crystal would distort."]}, "run_times": {"this_property": ["r²SCAN+rVV10 finite-difference Γ-point phonons with their ground state (29 atoms, 48 k-points): 17 min on 16 vCPUs (Intel Xeon).", "r²SCAN DFPT permittivity and Born charges with their ground state (29 atoms, 48 k-points, further k-points of its own for the field's response): 28 s on 16 vCPUs (Intel Xeon).", "r²SCAN+rVV10 single point with band energies, 5 runs (29 atoms, 30 k-points): from 5 s (bands at 14 k-points) to 38 s (bands at 392 k-points) on 16 vCPUs, summing to 82 s.", "Together these used 5.0 vCPU-hours."]}}